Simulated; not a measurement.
{"formula": "YTi2Nb", "space_group": "P4/mmm", "property": "electric field gradients and quadrupole couplings", "method": {"name": "r²SCAN", "program": "dft", "known_error": "In our tests on 74 crystals, none a known magnet or with a U, 83 quadrupole couplings lay typically 10% from the measured ones, but small ones can be far off, and in four salts with nearly degenerate d orbitals Fe's Mössbauer splittings were mostly 1.6 to 3 times too large."}, "notes": ["The gradients are for atoms at rest. Vzz is the tensor's principal value of largest size. A coupling is the size of eQVzz/h, for the isotope's tabulated quadrupole moment Q (Stone, IAEA, INDC(NDS)-0833, 2021).", "The gradients are those of the magnetic state, whose order, uneven filling of the orbitals or slight distortion can give a site a gradient or an asymmetry that the structure's symmetry forbids. Where it makes a site's atoms differ, the largest is given. An NQR line leaves out the hyperfine field of that order, which would split it.", "The remaining notes are on the crystal's structure and ground state.", "r²SCAN can give a metal moments that are too large, or that the real one lacks, and can choose the wrong order."], "caution": "Some of these results are doubtful; see the notes after them.", "structure": {"cell": {"a": 3.449, "c": 7.107}, "sites": [["Y", "1a", 0, 0, 0], ["Ti", "2h", 0.5, 0.5, 0.3027], ["Nb", "1b", 0, 0, 0.5]], "relaxed_in": "r²SCAN", "starting_structure": "a calculated one from the Alexandria database"}, "values": {"sites": {"Y": {"Vzz_1e21_V_per_m2": -8.87, "asymmetry": 0.0}, "Ti": {"Vzz_1e21_V_per_m2": 2.79, "asymmetry": 0.0, "isotope": "49Ti", "quadrupole_coupling_size_MHz": 16.7, "highest_NQR_line_MHz": 3.57}, "Nb": {"Vzz_1e21_V_per_m2": 7.22, "asymmetry": 0.0, "Vzz_axis": "along c", "isotope": "93Nb", "quadrupole_coupling_size_MHz": 55.9, "highest_NQR_line_MHz": 9.31}}}, "ground_state": {"method": "r²SCAN", "program": "dft", "energy_above_hull_meV_per_atom": 118, "magnetic_order": "antiferromagnetic"}, "notes_on_the_results": {"notes": ["By Löwdin's projections, Nb's d orbitals hold 4.61 electrons, and dxy + dx²−y² − (dxz + dyz)/2 − dz² is +0.09, with z along the axis of Vzz. These counts move charge from anions to cations, so they compare only between sites with like neighbours, and to about 0.03 electron. A positive imbalance makes Vzz more positive, but uneven p orbitals, which aren't counted, often outweigh it.", "At Y and Ti, a coarser mesh of k-points may change the gradient by up to a quarter, or by 0.04 × 10²¹ V/m² where it is small."]}, "run_times": {"this_property": ["r²SCAN single point with electric field gradients, 2 runs (8 atoms, spin-polarised): 21 s (2,304 k-points) and 22 s (1,134 k-points) on 16 vCPUs.", "r²SCAN single point (8 atoms, 490 k-points, spin-polarised): 42 s on 4 vCPUs (Intel Xeon).", "Together these used 14 vCPU-minutes."]}}